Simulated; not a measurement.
{"formula": "Fe2TcCl8", "space_group": "C2/m", "property": "electric field gradients and quadrupole couplings", "method": {"name": "r²SCAN+U+rVV10 (U = 2.5 eV on Fe)", "program": "dft", "known_error": "In our tests on 74 crystals, none a known magnet or with a U, 83 quadrupole couplings lay typically 10% from the measured ones, but small ones can be far off, and in four salts with nearly degenerate d orbitals Fe's Mössbauer splittings were mostly 1.6 to 3 times too large."}, "notes": ["The gradients are for atoms at rest. Vzz is the tensor's principal value of largest size. A coupling is the size of eQVzz/h, for the isotope's tabulated quadrupole moment Q (Stone, IAEA, INDC(NDS)-0833, 2021). A site's number counts its element's sites in the structure's order.", "The gradients are those of the magnetic state, whose order, uneven filling of the orbitals or slight distortion can give a site a gradient or an asymmetry that the structure's symmetry forbids. Where it makes a site's atoms differ, the largest is given. An NQR line leaves out the hyperfine field of that order, which would split it.", "The remaining notes are on the crystal's structure and ground state.", "r²SCAN+U+rVV10 can choose the wrong magnetic order, or give one to a crystal that really has none."], "caution": "Some of these results are doubtful; see the notes after them.", "values": {"sites": {"Fe": {"Vzz_1e21_V_per_m2": 14.5, "asymmetry": 0.15}, "Tc": {"Vzz_1e21_V_per_m2": 2.27, "asymmetry": 0.95, "isotope": "99Tc", "quadrupole_coupling_size_MHz": 7.07, "highest_NQR_line_MHz": 1.09}, "Cl1": {"Vzz_1e21_V_per_m2": 14.9, "asymmetry": 0.7, "Vzz_axis": "at 44° to its shortest bond (to Fe)", "isotope": "35Cl", "quadrupole_coupling_size_MHz": 29.5, "highest_NQR_line_MHz": 15.9}, "Cl2": {"Vzz_1e21_V_per_m2": 8.75, "asymmetry": 0.03, "Vzz_axis": "towards a neighbouring Fe", "isotope": "35Cl", "quadrupole_coupling_size_MHz": 17.3, "highest_NQR_line_MHz": 8.65}, "Cl3": {"Vzz_1e21_V_per_m2": 11.2, "asymmetry": 0.98, "isotope": "35Cl", "quadrupole_coupling_size_MHz": 22.2, "highest_NQR_line_MHz": 12.8}}}, "structure": {"cell": {"a": 13.226, "b": 6.961, "c": 5.985, "beta": 90.97}, "sites": [["Fe", "4i", 0.1651, 0, 0.4205], ["Tc", "2a", 0, 0, 0], ["Cl", "4i", 0.1564, 0, 0.8116], ["Cl", "4i", 0.3239, 0, 0.3254], ["Cl", "8j", 0.0644, 0.2413, 0.2423]], "relaxed_in": "r²SCAN+U+rVV10 (U = 2.5 eV on Fe)", "starting_structure": "a calculated one from the Alexandria database"}, "ground_state": {"method": "r²SCAN+U+rVV10", "program": "dft", "energy_above_hull_meV_per_atom": 101, "magnetic_order": "antiferromagnetic"}, "notes_on_the_results": {"notes": ["By Löwdin's projections, Cl1's p orbital along the axis of Vzz holds 1.65 electrons, and the two across it 1.89 each on average; Cl2's p orbital along the axis of Vzz holds 1.77 electrons, and the two across it 1.92 each on average; Cl3's p orbital along the axis of Vzz holds 1.65 electrons, and the two across it 1.87 each on average. These counts move charge from anions to cations, so they compare only between sites with like neighbours, and to about 0.03 electron. In our tests such counts followed large changes of a gradient, but not always those of about 10%.", "Where the asymmetry is near 1, Vzz's sign and axis say little.", "The remaining notes are on the crystal's structure and ground state.", "The crystal's relaxation moved far from the starting structure.", "The electrons with a U may settle in several states, and this is the lowest that a search found in this cell.", "The crystal has moments on Tc, which has no U, and in our tests on such compounds the gap in r²SCAN+U+rVV10 was typically a third of HSE06's."]}, "run_times": {"this_property": ["r²SCAN+U+rVV10 single point with electric field gradients (22 atoms, 81 k-points, spin-polarised): 52 s on 16 vCPUs (Intel Xeon).", "r²SCAN+U+rVV10 single point (22 atoms, 81 k-points, spin-polarised): 63 s on 16 vCPUs (Intel Xeon).", "Together these used 31 vCPU-minutes."]}}